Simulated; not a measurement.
{"formula": "KSb2", "space_group": "C2/m", "property": "orbital make-up of the electronic states", "method": {"name": "r²SCAN+rVV10, with Löwdin's projections of the states", "program": "our DFT code", "known_error": "In our tests on 61 crystals, our DFT code and VASP agreed within 0.05 eV on a centre and 1 point on a share nine times in ten, but another choice of orbitals often changes a share by 10 to 60% of itself, and typically moves a centre by 0.1 eV, or by 0.3 for an early metal's d and 0.7 for a metal's p."}, "notes": ["Our DFT code projects the states on free atoms' orbitals, made orthogonal by Löwdin's method, and our own script averages over energy, so counts and shares are approximate.", "A shell's centre is the mean energy of the middle 80% of its filled states, over all its element's atoms, and its marks are the means around their 10% and 90% points. Its count includes its share of the bonds, so a formally empty shell has one too.", "Energies are from the valence-band top, and states are counted down to −17 eV. A shell may have gaps between its marks, so its centre is a mean and needn't be a level. Weight in a distant band can pull a mark far out, and the centre too.", "The shares of the highest filled and the lowest empty state are means over any states that are degenerate with them. Those within 0.3 eV can differ, since a flatter band nearby can outweigh that state.", "The rest of the states lies in shells that aren't named, such as most elements' outer s, or in no orbital, as between the atoms. Most metals' empty p shells aren't projected on, so their neighbours' counts and shares take in part of that weight.", "These states are calculated without spin–orbit coupling, which would split Sb 5p."], "caution": "The crystal's structure or ground state is in some doubt; see the notes after the results.", "structure": {"cell": {"a": 14.058, "b": 4.257, "c": 7.056, "beta": 95}, "sites": [["K", "4i", 0.1325, 0, 0.1277], ["Sb", "4i", 0.1864, 0, 0.6307], ["Sb", "4i", 0.4471, 0, 0.3163]], "relaxed_in": "r²SCAN+rVV10", "starting_structure": "a calculated one from the Materials Project"}, "values": {"filled_shells": {"K 3p": {"electrons_per_atom": 6.0, "centre_eV": -15.06, "lower_mark_eV": -15.1, "upper_mark_eV": -15.0}, "Sb 5s": {"electrons_per_atom": 1.8, "centre_eV": -9.17, "lower_mark_eV": -11.4, "upper_mark_eV": -4.9}, "Sb 5p": {"electrons_per_atom": 3.5, "centre_eV": -2.59, "lower_mark_eV": -6.5, "upper_mark_eV": -0.8}}, "shares_within_0.3_eV_of_the_valence_band_top_percent": {"Sb 5p": 84, "Sb 5s": 8, "the rest": 8}, "shares_within_0.3_eV_of_the_conduction_band_bottom_percent": {"Sb 5p": 62, "Sb 5s": 22, "the rest": 16}, "shares_of_the_highest_filled_state_percent": {"Sb 5p": 84, "Sb 5s": 9, "the rest": 7}, "shares_of_the_lowest_empty_state_percent": {"Sb 5p": 55, "Sb 5s": 27, "the rest": 18}}, "ground_state": {"method": "r²SCAN+rVV10", "program": "our DFT code", "energy_above_hull_meV_per_atom": 0, "magnetic_order": "none"}, "notes_on_the_results": {"notes": ["The highest energy at which K 3p holds most of the states is −14.99 eV, and the next band begins 3.00 eV above that.", "The remaining notes are on the crystal's structure and ground state.", "Only estimates put some other structures of this formula higher, so one may still be lower. They rest partly on a stored DFT result in our DFT code's r²SCAN, shifted by a fit to the scale of our DFT code's r²SCAN+rVV10, and partly on a structure that a learned potential relaxed, and DFT didn't.", "In r²SCAN+rVV10, a gap as narrow as this crystal's is often half the real one, or less."]}, "run_times": {"this_property": ["Our DFT code, r²SCAN+rVV10 single point with density of states (6 atoms, 196 k-points, 1,568-point k-mesh for the density of states): 24 s on 16 vCPUs (AMD EPYC)."]}}